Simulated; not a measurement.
{"formula": "Ba5Bi2O10", "space_group": "Cc", "property": "point defect", "of": {"defect": "interstitial H"}, "method": {"name": "r²SCAN supercell at one k-point, searched from several starting structures in PBEsol, corrected for its size, and set against HSE06's band edges", "program": "VASP 6.6.1, with our DFT code for the band edges and the permittivity, and pydefect 0.10.1 for the correction"}, "notes": ["Charges from +1 to −1 were calculated, in a supercell of 102 atoms whose images lie 10.8 Å apart. There, at one mean-value k-point, away from Γ, VASP relaxed eleven defect structures with PBEsol, and then, with r²SCAN, the best at each charge that the defect held. A relaxation stops, often at its first step in the second functional, once it is predicted to gain under 4 meV more in the first or 8 meV in the second, and that gain is counted. One that runs out of steps may have up to 50 meV left. The size correction (after Kumagai and Oba) uses a static permittivity of 18 to 23 by axis.", "Only its likeliest places were calculated, so a lower one may have been missed. Only the nearest neighbours are listed, so longer bonds may be left out. In such a compound of Bi, HSE06's gap may be too wide as well as too narrow, and the levels' depths err with it. The edges' error also passes into the formation energies of charged states, and of those with a shallow or localised carrier.", "The remaining notes are on the crystal's structure and ground state.", "The gap in r²SCAN is typically 20 to 30% too narrow, by our tests."], "caution": "Some of these results are doubtful; see the notes after them.", "structure": {"cell": {"a": 6.254, "b": 10.869, "c": 18.474, "beta": 88.55}, "sites": [["Ba", "4a", 0, 0.0088, 0], ["Ba", "4a", 0.0223, 0.0145, 0.7442], ["Ba", "4a", 0.0226, 0.3175, 0.8951], ["Ba", "4a", 0.0475, 0.3409, 0.3507], ["Ba", "4a", 0.505, 0.1685, 0.6235], ["Bi", "4a", 0.0241, 0.3473, 0.7042], ["Bi", "4a", 0.4951, 0.1716, 0.0416], ["O", "4a", 0.0899, 0.4811, 0.2439], ["O", "4a", 0.182, 0.2136, 0.4779], ["O", "4a", 0.2532, 0.3829, 0.6112], ["O", "4a", 0.2119, 0.2353, 0.0032], ["O", "4a", 0.2562, 0.2541, 0.7586], ["O", "4a", 0.2699, 0.1843, 0.2745], ["O", "4a", 0.3157, 0.067, 0.1256], ["O", "4a", 0.4463, 0.4184, 0.3729], ["O", "4a", 0.5182, 0.0174, 0.9781], ["O", "4a", 0.4655, 0.3077, 0.132]], "relaxed_in": "r²SCAN", "starting_structure": "a guess, made by putting other elements into another crystal's structure, and relaxing or resizing it with learned potentials"}, "values": {"host_band_gap_eV": 2.79, "stable_charges": [1, -1], "further_charges_may_be_stable": true, "transition_levels": [{"charges": "+1/-1", "above_valence_band_eV": 2.09, "below_conduction_band_eV": 0.7}], "formation_energy_with_fermi_level_at_valence_band_top_eV": {"+1": -1.75, "-1": 2.42}, "formation_energy_with_fermi_level_in_mid_gap_eV": -0.36, "growth_for_these_energies": {"chemical_potentials_from_elements_at_0_K_eV": {"H": -1.57}, "in_equilibrium_with": ["solid BaO from the Materials Project", "solid Ba₄Bi₂O₉ (structure by analogy)", "solid Ba₂BiO₄ (structure by analogy)", "solid Ba(OH)₂ from the Materials Project"]}}, "ground_state": {"method": "r²SCAN", "program": "our DFT code", "energy_above_hull_meV_per_atom": 5, "magnetic_order": "none"}, "notes_on_the_results": {"notes": ["Aligned by the mean electrostatic potential, HSE06's valence-band top lies 0.71 eV below r²SCAN's, and its conduction-band bottom 0.28 eV above r²SCAN's, whose gap is 1.80 eV with the supercell's settings. These values leave out spin–orbit coupling, which widens the ground state's gap by 0.02 eV. Unless it is said below, a deep level stays put while those edges move, so its depth changes by that edge's shift.", "The level (+1/−1) is where those two charges cross, but the charge 0 may be stable between them, since the search for a trapped electron found only one that has at most a quarter of its orbital on any one atom, and whose depth this method can't give. Such a carrier can still be a small polaron that one atom shares with its neighbours. By r²SCAN or r²SCAN+rVV10, with the self-interaction taken out, most that we examined had over two thirds of their orbital on seven atoms. The charge of −1 may not be stable at all, since the state at a charge of 0 may lie lower.", "At a charge of +1, it has 1 O at 0.99 Å. At a charge of −1, it has 1 O at 0.99 Å.", "By these energies the crystal can't form from O₂ at 1000 K and 1 bar (−1.10 eV for O), so, of the growths that its competing phases allow, the one that needs the least of that gas is taken, whether or not it is the best. These energies put the crystal 5 meV per atom above its competing phases of other formulas, which is within the functional's error, so it is taken as level with them, which narrows the chemical potentials' range or fixes them. From H₂ gas at 1000 K and 1 bar, whatever else that would form, H⁺ costs −2.62 eV with the Fermi level at the valence-band top.", "In r²SCAN the lowest state at a charge of −1 came from the proton's own structure, and lies 0.58 eV below the best from the other starting structures. From +1 to that state the H stays bonded to O, and one Bi–O bond lengthens from 2.21 to 2.78 Å.", "These further numbers aren't settled. A state at a charge of 0 isn't counted, since a carrier might trap itself more deeply. If it is counted, then by r²SCAN's own states, at +1, 0 and −1, the metastable (+1/0) lies 0.55 eV below the conduction-band bottom. At a charge of 0 the search for a trapped electron found one that is bound by 0.76 eV, but only 23% of it lies on its leading atom. The distortion that traps the electron costs 0.85 eV, so that its light would peak at 1.17 eV.", "H is bonded at −1 as it is at +1, so it isn't a hydride there, and the two electrons are on the host.", "Steam and hydrogen's other gaseous compounds are counted only as solids at 0 K, so in a crystal that hydrogen reduces easily the true formation energy is higher. With the Fermi level less than 1.75 eV above the valence-band top, or less than 0.36 eV below the conduction-band bottom, its energy is below zero, so it would form until it had pushed the Fermi level back.", "The remaining notes are on the crystal's structure and ground state.", "The crystal's relaxation moved far from the starting structure."], "on_the_method": {"known_error": "This sort of defect wasn't checked systematically, but donors' levels deeper than 0.1 eV were 0.4 eV from measured ones on average, and anion vacancies' 0.6 eV; formation energies were 0.5 eV off for Schottky and Frenkel pairs, nearly all in halides, and a like calculation of neutral oxygen vacancies was 0.8 eV off."}}, "run_times": {"this_property": ["Our DFT code, r²SCAN single point (34 atoms, 16 k-points): 43 s on 4 vCPUs (Intel Xeon).", "Our DFT code, HSE06 single point with band energies (34 atoms, 16 k-points, bands at 1 k-point): 4.3 min on 32 vCPUs (Intel Xeon).", "Our DFT code, r²SCAN single point with band energies (34 atoms, 30 k-points, bands at 4 k-points): 26 s on 16 vCPUs (Intel Xeon).", "Our DFT code, r²SCAN DFPT Γ-point phonons, permittivity and Born charges with their ground state (34 atoms, 30 k-points, further k-points of its own for the field's response): 3.1 min on 16 vCPUs (AMD EPYC).", "pydefect, finite-size charge corrections, 16 runs: 2 to 5 s each on 4 vCPUs, summing to 56 s.", "Its runs, timed or not, include those on the perfect crystal, and any on an element, but not those behind its hull of competing phases."]}}